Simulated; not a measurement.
{"formula": "BAs", "space_group": "F-43m", "property": "a dopant's or impurity's charge states, levels and formation energy", "of": {"defect": "P on B's site"}, "series": ["Guests on B's site in BAs (F-43m)", "P on B's site in different crystals"], "results": {"r²SCAN": {"method": {"name": "r²SCAN supercell at one k-point, searched from several starting structures in PBEsol, corrected for its size, and set against HSE06's band edges, with the energies of the states that are stable or nearly so from a larger supercell of 128 atoms at four k-points", "program": "VASP 6.6.1 for the supercells and the alignment of the band edges, and our DFT code for the host's permittivities, gap in HSE06 and competing phases, with our own scripts for the search, the relaxations and the size correction", "known_error": "As it's run here, against 16 measured levels of s and p elements on a site (12 in Si or Ge), this method was 0.09 eV off on average, or 7% of the gap (34% at worst), where guessing mid-gap is 31% off. That passed our mark. It gave no value for 2 more. The tests of the method as it's run here weren't blind: the calculation, and our rules for which values count, were refined after results on those cases had been seen, though nothing was fitted to them. Formation energies were checked only for 8 interstitial 3d metals in Si, and were 0.43 eV (16%) from measured ones on average, and mostly too low.", "formation_energies": "They are VASP's, all lowered by 0.02 eV, which is our DFT code's difference from it on single points at a charge of +1, each with its own elements. That is because VASP's PAW files here are lighter."}, "values": {"host_band_gap_in_HSE06_eV": 1.83, "stable_charges": [2, 1, 0], "transition_levels": [{"charges": "+2/+1", "above_valence_band_eV": 0.9, "below_conduction_band_eV": 0.93}, {"charges": "+1/0", "above_valence_band_eV": 1.36, "below_conduction_band_eV": 0.47}], "formation_energy_with_fermi_level_at_valence_band_top_eV": {"+2": 2.13, "+1": 3.03, "0": 4.4, "-1": 6.8}, "formation_energy_with_fermi_level_in_mid_gap_eV": 3.95, "growth_for_these_energies": {"favours_the_defect": "most", "chemical_potentials_from_elements_at_0_K_eV": {"P": -0.82, "B": -0.24}, "in_equilibrium_with": ["the phases into which the crystal would decompose, in its place", "elemental As", "solid B₆As from the Materials Project", "solid B₆P from the Materials Project"]}, "unpaired_electrons": {"+2": 0, "+1": 1, "0": 0}, "capture_of_a_carrier": {"check_of_the_relaxation_energy": {"method": "r²SCAN in VASP, on its own structures, corrected for each cell's size", "in_the_first_supercell_at_one_k_point_eV": 0.17, "in_128_atoms_with_four_k_points_eV": 0.06, "note": "If the defect's level is nearly degenerate, those four can hide a real Jahn–Teller distortion, and that cell's value may itself be too low."}, "doubt": "In r²SCAN a larger supercell with four k-points makes the relaxation energy 65% lower. If the defect's level is nearly degenerate, those four can hide a real Jahn–Teller distortion, and that cell's value may itself be too low. Neither cell's value is known to be right. This capture's own is the first cell's, so it and the distance, Huang–Rhys factor, barrier and emission that go with it can't be trusted. The zero-phonon line doesn't depend on it.", "charge_before": 2, "captures": "electron", "zero_phonon_line_eV": 0.93, "relaxation_energy_eV": 0.17, "mean_phonon_energy_meV": 41, "huang_rhys_factor": null, "classical_barrier_to_nonradiative_capture_eV": null, "emission_peak_if_radiative_eV": null, "emission_width_at_300_K_eV": null}}, "bader_charges": {"method": "Bader's partition of r²SCAN's density in our DFT code, on VASP's structures and spins, in units of e. They are usually much smaller than formal charges.", "by_the_cell's_charge": {"+2": {"guest": -0.24, "atom_that_it_replaces": 0.21, "nearest_neighbours": [{"element": "As", "count": 4, "mean_charge": -0.1, "in_the_perfect_crystal": -0.21}]}, "+1": {"guest": -0.23, "atom_that_it_replaces": 0.21, "nearest_neighbours": [{"element": "As", "count": 4, "mean_charge": -0.16, "in_the_perfect_crystal": -0.21}]}, "0": {"guest": -0.2, "atom_that_it_replaces": 0.21, "nearest_neighbours": [{"element": "As", "count": 4, "mean_charge": -0.23, "in_the_perfect_crystal": -0.21}]}}}, "second_code": {"method": "Our DFT code repeated the stable states in r²SCAN as single points on VASP's structures and spins, with its own PAW files and its own energies of the elements. It then searched each for a lower electronic state, with the spin free and the atoms held. The structures, the band edges, any change in a larger supercell and any hydrogen-like estimate are taken from the first calculation, so those aren't checked.", "levels_above_valence_band": {"(+2/+1)": {"VASP_eV": 0.9, "dft_eV": 0.91, "difference_as_percent_of_the_gap": 0.6}, "(+1/0)": {"VASP_eV": 1.36, "dft_eV": 1.35, "difference_as_percent_of_the_gap": -0.8}}, "formation_energy_from_the_elements_in_mid_gap": {"VASP_eV": 3.39, "dft_eV": 3.37, "difference_as_percent": -0.5}, "search_by_charge": {"+2": "It found no state more than 0.05 eV lower.", "+1": "It found no state more than 0.05 eV lower.", "0": "It found no state more than 0.05 eV lower."}}, "g0w0": {"method": "Our DFT code ran G₀W₀ from r²SCAN, without spin–orbit coupling, on the host's own cell, with a k-mesh of 5×5×5, and on the defect's closed shells, with the supercell's 54 sites and one k-point. A closed shell's quasiparticle gives the level with the atoms held, and our own code corrects that for the cell's size, taking its charge as a point. VASP's energy of the relaxation that follows is added where an electron leaves, and subtracted where one arrives. A level that takes several electrons at once is the mean of its steps. These levels weren't converged in the cell's size or checked against measurements, and a d or f level can depend strongly on the functional from which G₀W₀ starts.", "host's_gap_eV": 2.01, "levels": {"(+2/+1)": {"r²SCAN's_level_as_percent_of_HSE06's_gap": 49, "G₀W₀'s_level_above_its_valence_band_eV": 1.0, "as_percent_of_its_gap": 50, "steps": [{"from_charge": 2, "to_charge": 1, "G₀W₀'s_level_with_the_atoms_held_eV": 1.11, "r²SCAN's_relaxation_energy_eV": 0.17, "change_in_a_larger_supercell_eV": 0.06}]}, "(+1/0)": {"r²SCAN's_level_as_percent_of_HSE06's_gap": 75, "G₀W₀'s_level_above_its_valence_band_eV": 1.57, "as_percent_of_its_gap": 78, "steps": [{"from_charge": 0, "to_charge": 1, "G₀W₀'s_level_with_the_atoms_held_eV": 1.55, "r²SCAN's_relaxation_energy_eV": 0.1, "change_in_a_larger_supercell_eV": -0.08}]}}}}, "HSE06": {"method": {"name": "HSE06 supercell at one k-point, with the atoms relaxed from where r²SCAN left them after a search in PBEsol, and corrected for its size, with r²SCAN's changes of energy in a larger supercell of 128 atoms at four k-points", "program": "Our DFT code, after the semilocal runs in VASP 6.6.1, with our own scripts for the search, the relaxations and the size correction", "known_error": "As it's run here, against 18 measured levels of s and p elements on a site (13 in Si or Ge), this method was 0.08 eV off on average, or 9% of the gap (36% at worst), and mostly too high, where guessing mid-gap is 32% off. That passed our mark. The tests of the method as it's run here weren't blind: the calculation, and our rules for which values count, were refined after results on those cases had been seen, though nothing was fitted to them."}, "values": {"host_band_gap_eV": 1.83, "stable_charges": [2, 1, 0], "transition_levels": [{"charges": "+2/+1", "above_valence_band_eV": 0.94, "below_conduction_band_eV": 0.89}, {"charges": "+1/0", "above_valence_band_eV": 1.35, "below_conduction_band_eV": 0.48}], "capture_of_a_carrier": {"check_of_the_relaxation_energy": {"method": "r²SCAN in VASP, on its own structures, corrected for each cell's size", "in_the_first_supercell_at_one_k_point_eV": 0.22, "in_128_atoms_with_four_k_points_eV": 0.08, "note": "If the defect's level is nearly degenerate, those four can hide a real Jahn–Teller distortion, and that cell's value may itself be too low."}, "doubt": "In r²SCAN a larger supercell with four k-points makes the relaxation energy 64% lower. If the defect's level is nearly degenerate, those four can hide a real Jahn–Teller distortion, and that cell's value may itself be too low. Neither cell's value is known to be right. This capture's own is the first cell's, so it and the distance, Huang–Rhys factor, barrier and emission that go with it can't be trusted. The zero-phonon line doesn't depend on it.", "charge_before": 1, "captures": "hole", "zero_phonon_line_eV": 0.94, "relaxation_energy_eV": 0.21, "mean_phonon_energy_meV": 43, "huang_rhys_factor": null, "classical_barrier_to_nonradiative_capture_eV": null, "emission_peak_if_radiative_eV": null, "emission_width_at_300_K_eV": null}}}, "DD-RSH-CAM": {"method": {"name": "DD-RSH-CAM supercell at one k-point, with the atoms relaxed from where r²SCAN left them after a search in PBEsol, and corrected for its size, with r²SCAN's changes of energy in a larger supercell of 128 atoms at four k-points", "program": "Our DFT code, after the semilocal runs in VASP 6.6.1, with our own scripts for the search, the relaxations and the size correction", "known_error": "As it's run here, against 16 measured levels of s and p elements on a site (13 in Si or Ge), this method was 0.10 eV off on average, or 10% of the gap (42% at worst), and mostly too high, where guessing mid-gap is 31% off. That passed our mark. It gave no value for 2 more. The tests of the method as it's run here weren't blind: the calculation, and our rules for which values count, were refined after results on those cases had been seen, though nothing was fitted to them."}, "values": {"host_band_gap_eV": 1.79, "stable_charges": [2, 1, 0], "transition_levels": [{"charges": "+2/+1", "above_valence_band_eV": 0.9, "below_conduction_band_eV": 0.89}, {"charges": "+1/0", "above_valence_band_eV": 1.29, "below_conduction_band_eV": 0.5}], "capture_of_a_carrier": {"check_of_the_relaxation_energy": {"method": "r²SCAN in VASP, on its own structures, corrected for each cell's size", "in_the_first_supercell_at_one_k_point_eV": 0.22, "in_128_atoms_with_four_k_points_eV": 0.08, "note": "If the defect's level is nearly degenerate, those four can hide a real Jahn–Teller distortion, and that cell's value may itself be too low."}, "doubt": "In r²SCAN a larger supercell with four k-points makes the relaxation energy 64% lower. If the defect's level is nearly degenerate, those four can hide a real Jahn–Teller distortion, and that cell's value may itself be too low. Neither cell's value is known to be right. This capture's own is the first cell's, so it and the distance, Huang–Rhys factor, barrier and emission that go with it can't be trusted. The zero-phonon line doesn't depend on it.", "charge_before": 1, "captures": "hole", "zero_phonon_line_eV": 0.9, "relaxation_energy_eV": 0.17, "mean_phonon_energy_meV": 44, "huang_rhys_factor": null, "classical_barrier_to_nonradiative_capture_eV": null, "emission_peak_if_radiative_eV": null, "emission_width_at_300_K_eV": null}}}}, "formation_energy_from_the_elements_in_mid_gap": {"about": "The guest comes from its element at 0 K, and any atom that it replaces returns to its own, so no compound limits their chemical potentials. The Fermi level is in the middle of HSE06's gap, and each method has its own lowest charge there. The elements have r²SCAN's structures and magnetic orders in each method, but for weak moments and moves worth under 0.05 eV, and any change that r²SCAN found in a larger supercell is added in each. Unless it's noted otherwise, the r²SCAN and rev-vdW-DF2 values are VASP's, shifted by our DFT code's difference from it on single points in r²SCAN. The HSE06 value comes from the same code and supercells as its levels, with no dispersion forces. The rev-vdW-DF2 value comes from single points in VASP on r²SCAN's structures and spins, at each charge within 0.5 eV of the lowest in r²SCAN. HSE06's and rev-vdW-DF2's formation energies haven't been checked against measurements. The charge in mid-gap is +1 in r²SCAN, +2 in HSE06, +1 in rev-vdW-DF2.", "r²SCAN": {"program": "VASP, shifted towards our DFT code", "charge": 1, "energy_eV": 3.37}, "HSE06": {"program": "our DFT code", "charge": 2, "energy_eV": 3.29, "by_charge_with_fermi_level_at_valence_band_top_eV": {"+2": 1.47, "+1": 2.41, "0": 3.75}}, "rev-vdW-DF2": {"program": "VASP, shifted towards our DFT code", "charge": 1, "energy_eV": 3.31}, "agreement": {"on_the_sign": "they agree", "spread_eV": 0.08, "spread_as_percent_of_the_mean_size": 2}}, "explaining_quantities": {"about": "These are for the first supercell, and the charges that came out stable, except those whose energy is only an estimate. Each functional relaxes from the last one's structure, and stops once it's predicted to gain under 8 meV more (16 in r²SCAN, after its first step), so distances may be a few hundredths of an Å off its own minimum, or still the last one's. One k-point can split bonds that should be equal, by as much as 6% for a soft centre in a narrow gap, and so a splitting of that size doesn't show a real distortion. A guest's move off its site may be false too. Orbitals are Kohn–Sham ones at the supercell's one k-point, which misses the band edges, and count from that functional's own valence-band top with no correction for the cell's charge, so they aren't transition levels. The nearest atoms needn't all be bonded.", "host_band_edges_on_r²SCAN's_structure_with_the_mean_potentials_aligned": {"r²SCAN": {"valence_band_top_eV": 0.0, "conduction_band_bottom_eV": 1.37}, "HSE06": {"valence_band_top_eV": -0.3, "conduction_band_bottom_eV": 1.52}}, "host_static_permittivity_in_r²SCAN_principal_values": [9.4, 9.4, 9.4], "r²SCAN": {"moments_and_shares": "within VASP's atomic spheres", "nearest_atoms_of_the_replaced_atom_Å": {"As": [2.07, 2.07, 2.08, 2.08]}, "by_charge": {"+2": {"nearest_atoms_Å": {"As": [2.26, 2.26, 2.26, 2.26]}, "guest_off_its_site_Å": 0.03, "largest_move_of_a_host_atom_Å": 0.21, "the_cell's_moment_μB": 0, "highest_filled_orbital": {"eV": -0.45, "percent_on_the_guest": 1}, "lowest_empty_orbital": {"eV": 1.24, "percent_on_the_guest": 18}}, "+1": {"nearest_atoms_Å": {"As": [2.27, 2.27, 2.3, 2.3]}, "guest_off_its_site_Å": 0.05, "largest_move_of_a_host_atom_Å": 0.26, "the_cell's_moment_μB": 1, "moment_on_the_guest_μB": 0.11, "highest_filled_orbital": {"eV": 0.94, "percent_on_the_guest": 19}, "lowest_empty_orbital": {"eV": 1.45, "percent_on_the_guest": 14}}, "0": {"no_atom_moved_in_this_functional": true, "nearest_atoms_Å": {"As": [2.31, 2.31, 2.32, 2.33]}, "largest_move_of_a_host_atom_Å": 0.35, "the_cell's_moment_μB": 0, "highest_filled_orbital": {"eV": 1.18, "percent_on_the_guest": 16}, "lowest_empty_orbital": {"eV": 1.84, "percent_on_the_guest": 9}}}}, "HSE06": {"moments_and_shares": "Hirshfeld's and Voronoi's, in our DFT code", "nearest_atoms_of_the_replaced_atom_Å": {"As": [2.07, 2.07, 2.08, 2.08]}, "by_charge": {"+2": {"nearest_atoms_Å": {"As": [2.28, 2.28, 2.28, 2.28]}, "guest_off_its_site_Å": 0.04, "largest_move_of_a_host_atom_Å": 0.23, "the_cell's_moment_μB": 0, "highest_filled_orbital": {"eV": -0.53, "percent_on_the_guest": 1}, "lowest_empty_orbital": {"eV": 1.76, "percent_on_the_guest": 12}}, "+1": {"nearest_atoms_Å": {"As": [2.28, 2.28, 2.3, 2.3]}, "guest_off_its_site_Å": 0.07, "largest_move_of_a_host_atom_Å": 0.27, "the_cell's_moment_μB": 1, "moment_on_the_guest_μB": 0.17, "highest_filled_orbital": {"eV": 1.07, "percent_on_the_guest": 17}, "lowest_empty_orbital": {"eV": 1.91, "percent_on_the_guest": 11}}, "0": {"nearest_atoms_Å": {"As": [2.29, 2.29, 2.32, 2.32]}, "largest_move_of_a_host_atom_Å": 0.35, "the_cell's_moment_μB": 0, "highest_filled_orbital": {"eV": 1.28, "percent_on_the_guest": 15}, "lowest_empty_orbital": {"eV": 2.35, "percent_on_the_guest": 9}}}}, "DD-RSH-CAM": {"moments_and_shares": "Hirshfeld's and Voronoi's, in our DFT code", "nearest_atoms_of_the_replaced_atom_Å": {"As": [2.07, 2.07, 2.08, 2.08]}, "by_charge": {"+2": {"nearest_atoms_Å": {"As": [2.28, 2.28, 2.28, 2.28]}, "guest_off_its_site_Å": 0.04, "largest_move_of_a_host_atom_Å": 0.23, "the_cell's_moment_μB": 0, "highest_filled_orbital": {"eV": -0.52, "percent_on_the_guest": 1}, "lowest_empty_orbital": {"eV": 1.74, "percent_on_the_guest": 12}}, "+1": {"nearest_atoms_Å": {"As": [2.29, 2.29, 2.3, 2.3]}, "guest_off_its_site_Å": 0.06, "largest_move_of_a_host_atom_Å": 0.27, "the_cell's_moment_μB": 1, "moment_on_the_guest_μB": 0.16, "highest_filled_orbital": {"eV": 1.03, "percent_on_the_guest": 16}, "lowest_empty_orbital": {"eV": 1.88, "percent_on_the_guest": 10}}, "0": {"nearest_atoms_Å": {"As": [2.29, 2.29, 2.32, 2.32]}, "largest_move_of_a_host_atom_Å": 0.34, "the_cell's_moment_μB": 0, "highest_filled_orbital": {"eV": 1.2, "percent_on_the_guest": 14}, "lowest_empty_orbital": {"eV": 2.32, "percent_on_the_guest": 8}}}}}, "structure": {"host": {"relaxed_in": "r²SCAN", "relaxed_by": "our DFT code", "cell": {"a": 4.784}, "sites": [["B", "4a", 0, 0, 0], ["As", "4c", 0.25, 0.25, 0.25]], "starting_structure": "a measured one from the Crystallography Open Database"}, "defect_in_r²SCAN": {"supercell_vectors_Å": [[-7.177, 0.0, 7.177], [0.0, 7.177, 7.177], [-7.177, 7.177, 0.0]], "the_16_nearest_atoms_from_the_guest_by_charge_Å": {"+2": [["As", -1.29, -1.3, 1.33], ["As", 1.29, 1.3, 1.33], ["As", -1.32, 1.32, -1.28], ["As", 1.32, -1.32, -1.28], ["B", 2.42, 0.02, -2.38], ["B", 0.02, 2.42, -2.38], ["B", -2.42, -0.02, -2.38], ["B", -0.02, -2.42, -2.38], ["B", 2.41, 2.41, 0.02], ["B", -2.41, -2.41, 0.02], ["B", -2.42, 2.42, 0.07], ["B", 2.42, -2.42, 0.07], ["B", -0.03, 2.41, 2.44], ["B", -2.41, 0.03, 2.44], ["B", 2.41, -0.03, 2.44], ["B", 0.03, -2.41, 2.44]], "+1": [["As", 1.29, -1.29, -1.34], ["As", -1.29, 1.29, -1.34], ["As", 1.37, 1.37, 1.24], ["As", -1.37, -1.37, 1.24], ["B", -0.01, 2.41, 2.36], ["B", 0.01, -2.41, 2.36], ["B", -2.41, 0.0, 2.36], ["B", 2.41, 0.0, 2.36], ["B", -2.41, 2.41, -0.02], ["B", 2.41, -2.41, -0.02], ["B", -2.41, -0.01, -2.45], ["B", -0.02, -2.41, -2.45], ["B", 2.41, 0.01, -2.45], ["B", 0.02, 2.41, -2.45], ["B", -2.43, -2.43, -0.06], ["B", 2.43, 2.43, -0.06]], "0": [["As", -1.28, 1.28, -1.43], ["As", 1.29, -1.29, -1.42], ["As", -1.42, -1.43, 1.15], ["As", 1.44, 1.42, 1.16], ["B", 0.02, 2.41, 2.26], ["B", -2.42, -0.02, 2.26], ["B", -0.01, -2.43, 2.26], ["B", 2.43, 0.0, 2.26], ["B", -2.4, 2.4, -0.11], ["B", 2.41, -2.41, -0.11], ["B", 2.45, 2.44, -0.18], ["B", -2.44, -2.46, -0.18], ["B", 0.02, 2.39, -2.54], ["B", -2.39, -0.02, -2.54], ["B", 2.4, 0.01, -2.54], ["B", -0.01, -2.41, -2.54]]}}}, "notes": {"on all the methods": ["Charges from +2 to −2 were calculated, in a supercell of 54 atoms whose images lie 10.1 Å apart. There, at one mean-value k-point, away from Γ, VASP relaxed 31 defect structures with PBEsol, and then, with r²SCAN, the best at each charge that the defect held. A relaxation stops, often at its first step in the second functional, once it is predicted to gain under 4 meV more in the first or 8 meV in the second (16 after its first step), and that gain is counted. One that runs out of steps may have up to 50 meV left. The size correction (after Kumagai and Oba) uses a static permittivity of 9.4. Of the structures in PBEsol, 12 began from random distortions, at charges of +2, +1 and 0. Where PBEsol left other forms near the best there, the lowest few were relaxed in r²SCAN too. That stage found no clearly lower state that is counted.", "Only the nearest neighbours are listed, so longer bonds may be left out.", "Every value leaves out spin–orbit coupling, which in r²SCAN narrows the host's gap by 0.07 eV (5%).", "The host was relaxed with its symmetry kept. On a coarser k-mesh that both codes took, VASP's gap with the supercell's PAW files differs from our DFT code's in HSE06 by +0.004 eV (+0.2%), and in DD-RSH-CAM by +0.047 eV (+2.6%). The conduction-band bottom is set by our DFT code's gap, so depths below it from VASP's cells would change by as much against VASP's own.", "DD-RSH-CAM's share of exact exchange comes from the electronic permittivity in r²SCAN, and wasn't made self-consistent. Fitted to the screening in the random-phase approximation on r²SCAN's bands, its inverse range is 1.37 Å⁻¹.", "The search can still miss a lower structure. In 91 settled defects of a random sample, twelve further random starting structures at each charge that they held lowered the least energy at some Fermi level by over 0.1 eV in 11, in r²SCAN's first supercell. The median of those falls was 0.4 eV (17% of the gap), and the largest 1.9 eV. Counting unstable charges too, 27 of 424 states fell by over 0.1 eV. This record's values include no such further random structures.", "To scale any error here, 0.1 eV is 5.5% of this crystal's gap in HSE06. The tests and other runs of ours that the methods' notes cite mostly used earlier builds of the programs."], "on r²SCAN": ["Aligned by the mean electrostatic potential, HSE06's valence-band top lies 0.30 eV below r²SCAN's, and its conduction-band bottom 0.15 eV above r²SCAN's, whose gap is 1.37 eV with the supercell's settings. Unless it is said below, a deep level stays put while those edges move, so its depth changes by that edge's shift.", "With r²SCAN, VASP also relaxed the states that are stable or nearly so in a larger supercell, of 128 atoms whose images lie 13.5 Å apart, and corrected them likewise. That changed their energies by −0.02 eV at +2, +0.04 eV at +1 and −0.04 eV at 0. In that cell they and the perfect crystal were last relaxed with four k-points in place of one, which by itself changed their energies by up to 0.04 eV. The results include those changes, while the structures and the relaxation that follows a capture are the first cell's. Any other charge takes the change of the nearest one that was repeated. Counting from the valence-band top, the first cell alone gave (+2/+1) at 0.84 eV; (+1/0) at 1.44 eV.", "At a charge of +2, it has 4 As at 2.26 Å, where B had 4 As at 2.07 Å. At a charge of +1, with one unpaired electron and 72% of the atoms' spin on one P and two As, it has 4 As at 2.27 to 2.30 Å, where B had 4 As at 2.07 Å. At a charge of 0, it has 4 As at 2.32 Å, where B had 4 As at 2.07 Å.", "These energies put the crystal 23 meV per atom above its competing phases of other formulas, which is within the functional's error, so it is taken as level with them, which narrows the chemical potentials' range or fixes them.", "At a charge of +2 the defect can capture an electron from the conduction-band bottom, which frees 0.93 eV. The atoms then move, by 1.5 amu^½ Å in mass-weighted distance, and give 0.17 eV to phonons. By the forces that set off that motion, the phonons' mean energy is 41 meV. Any error in HSE06's gap passes into these energies. In our tests of an earlier version of this method in GaN, emission peaks were 0.15 to 0.9 eV too low, or 4 to 26% of its gap. In r²SCAN a larger supercell with four k-points makes the relaxation energy 65% lower. If the defect's level is nearly degenerate, those four can hide a real Jahn–Teller distortion, and that cell's value may itself be too low. Neither cell's value is known to be right. This capture's own is the first cell's, so it and the distance, Huang–Rhys factor, barrier and emission that go with it can't be trusted. The zero-phonon line doesn't depend on it.", "With the Fermi level at the valence-band top, the formation energy is 9.57 eV at a charge of −2. By these runs that charge is never stable, and in a larger cell the defect may not keep it.", "At a charge of −1, where it isn't stable, the last carriers may be the band's own, which only so small a cell holds near the defect.", "The chemical potentials rest on energies at 0 K in r²SCAN, by our DFT code, of the elements, the host and any competing phases, each relaxed within its symmetry and searched for lower magnetic states in small cells. Those phases were picked from lists of known and predicted crystals by earlier calculations and learned potentials' estimates, so one may have been missed. Unmeasured cells that seem to be only the host with a little of the guest weren't counted."], "on HSE06": ["Our DFT code then relaxed the perfect cell and five of the defect's structures in HSE06, on the same lattice. The perfect cell's atoms hardly moved. The valence-band top is the perfect cell's highest level, moved by HSE06's step from its k-point to the true top, and the gap of 1.8 eV is HSE06's by our DFT code.", "At each structure's end our DFT code searched for a lower electronic state, with the net spin free. The atoms were held in that search, so it can miss a state that is lower only once they have moved. For the states that count it found none more than 0.03 eV lower.", "With r²SCAN, VASP also relaxed the states that are stable or nearly so in a larger supercell, of 128 atoms whose images lie 13.5 Å apart, and corrected them likewise. That changed their energies by −0.02 eV at +2, +0.04 eV at +1 and −0.04 eV at 0. In that cell they and the perfect crystal were last relaxed with four k-points in place of one, which by itself changed their energies by up to 0.04 eV. HSE06 wasn't run in that cell, and its energies at those charges are given the same changes. Any other charge takes the change of the nearest one that was repeated.", "As the Fermi level rises through the gap, the defect's charge goes from +2 to +1, then 0. (+2/+1) lies 0.94 eV above the valence-band top and 0.89 eV below the conduction-band bottom. (+1/0) lies 1.35 eV above the valence-band top and 0.48 eV below the conduction-band bottom. No negative state was found to be stable in the gap (though the crossing (0/−1) lies only 0.48 eV inside the conduction band).", "Counting from the valence-band top, the study from r²SCAN's energies, in the same gap, has (+2/+1) at 0.90 eV; (+1/0) at 1.36 eV.", "At a charge of +2, it has 4 As at 2.28 Å, where B had 4 As at 2.07 Å. At a charge of +1, with one unpaired electron and 51% of the atoms' spin on one P and two As, it has 4 As at 2.29 Å, where B had 4 As at 2.07 Å. At a charge of 0, it has 4 As at 2.29 to 2.32 Å, where B had 4 As at 2.07 Å.", "The defect's own relaxation in HSE06 gained 0.01 eV at +2, 0.01 eV at +1, 0.01 eV at 0, 0.01 eV at −1 and 0.01 eV at −2.", "At a charge of +1 the defect can capture a hole from the valence-band top, which frees 0.94 eV. The atoms then move, by 1.8 amu^½ Å in mass-weighted distance, and give 0.21 eV to phonons. By the forces that set off that motion, the phonons' mean energy is 43 meV. Any error in HSE06's gap passes into these energies. This hybrid's light, as it's calculated here, wasn't checked against measurement. In r²SCAN a larger supercell with four k-points makes the relaxation energy 64% lower. If the defect's level is nearly degenerate, those four can hide a real Jahn–Teller distortion, and that cell's value may itself be too low. Neither cell's value is known to be right. This capture's own is the first cell's, so it and the distance, Huang–Rhys factor, barrier and emission that go with it can't be trusted. The zero-phonon line doesn't depend on it."], "on DD-RSH-CAM": ["Our DFT code then relaxed the perfect cell and five of the defect's structures in DD-RSH-CAM, on the same lattice. The perfect cell's atoms hardly moved. The valence-band top is the perfect cell's highest level, moved by DD-RSH-CAM's step from its k-point to the true top, and the gap of 1.8 eV is DD-RSH-CAM's by our DFT code. DD-RSH-CAM's share of exact exchange falls from 100% at short range to 11% at long range, which is the inverse of the crystal's electronic permittivity, and is half way between at 0.3 Å.", "At each structure's end our DFT code searched for a lower electronic state, with the net spin free. The atoms were held in that search, so it can miss a state that is lower only once they have moved. For the states that count it found none more than 0.03 eV lower.", "With r²SCAN, VASP also relaxed the states that are stable or nearly so in a larger supercell, of 128 atoms whose images lie 13.5 Å apart, and corrected them likewise. That changed their energies by −0.02 eV at +2, +0.04 eV at +1 and −0.04 eV at 0. In that cell they and the perfect crystal were last relaxed with four k-points in place of one, which by itself changed their energies by up to 0.04 eV. DD-RSH-CAM wasn't run in that cell, and its energies at those charges are given the same changes. Any other charge takes the change of the nearest one that was repeated.", "As the Fermi level rises through the gap, the defect's charge goes from +2 to +1, then 0. (+2/+1) lies 0.90 eV above the valence-band top and 0.89 eV below the conduction-band bottom. (+1/0) lies 1.29 eV above the valence-band top and 0.50 eV below the conduction-band bottom. No negative state was found to be stable in the gap (though the crossing (0/−1) lies only 0.44 eV inside the conduction band).", "Counting from the valence-band top, the study from r²SCAN's energies, in HSE06's gap of 1.8 eV, has (+2/+1) at 0.90 eV; (+1/0) at 1.36 eV. That puts (+2/+1) 0.93 eV and (+1/0) 0.47 eV below HSE06's conduction-band bottom.", "At a charge of +2, it has 4 As at 2.28 Å, where B had 4 As at 2.07 Å. At a charge of +1, with one unpaired electron and 54% of the atoms' spin on three As and one P, it has 4 As at 2.29 Å, where B had 4 As at 2.07 Å. At a charge of 0, it has 4 As at 2.29 to 2.32 Å, where B had 4 As at 2.07 Å.", "The defect's own relaxation in DD-RSH-CAM gained 0.02 eV at +2, 0.01 eV at +1, 0.00 eV at 0, 0.01 eV at −1 and 0.01 eV at −2.", "At a charge of +1 the defect can capture a hole from the valence-band top, which frees 0.90 eV. The atoms then move, by 1.6 amu^½ Å in mass-weighted distance, and give 0.17 eV to phonons. By the forces that set off that motion, the phonons' mean energy is 44 meV. Any error in DD-RSH-CAM's gap passes into these energies. This hybrid's light, as it's calculated here, wasn't checked against measurement. In r²SCAN a larger supercell with four k-points makes the relaxation energy 64% lower. If the defect's level is nearly degenerate, those four can hide a real Jahn–Teller distortion, and that cell's value may itself be too low. Neither cell's value is known to be right. This capture's own is the first cell's, so it and the distance, Huang–Rhys factor, barrier and emission that go with it can't be trusted. The zero-phonon line doesn't depend on it."]}, "run_times": ["HSE06 single point, with a search for lower states, in our DFT code, 2 runs (54 atoms): 52 to 76 s each on 8 vCPUs (AMD EPYC, Intel Xeon).", "HSE06 relaxation, with a search for lower states, in our DFT code, 6 runs (54 atoms): 43 to 640 s each on 8 vCPUs (AMD EPYC, Intel Xeon).", "HSE06 band edges of the host in our DFT code (2 atoms): 4 s on 16 vCPUs (AMD EPYC).", "DD-RSH-CAM single point, with a search for lower states, in our DFT code, 2 runs (54 atoms): 85 s each on 8 vCPUs (AMD EPYC, Intel Xeon).", "DD-RSH-CAM relaxation, with a search for lower states, in our DFT code, 6 runs (54 atoms): 68 to 774 s each on 8 vCPUs (AMD EPYC, Intel Xeon).", "DD-RSH-CAM band edges of the host in our DFT code (2 atoms): 4 s on 16 vCPUs (AMD EPYC).", "HSE06 single point of a reference in our DFT code, 2 runs (4 to 12 atoms): 9 to 18 s each on 8 vCPUs (AMD EPYC).", "r²SCAN single point, with a search for lower states, in our DFT code, 4 runs (54 atoms): 34 to 74 s each on 8 vCPUs (AMD EPYC, Intel Xeon).", "r²SCAN single point of a reference in our DFT code, 2 runs (4 to 12 atoms): 3 s each on 8 vCPUs (AMD EPYC).", "G₀W₀ of the host in our DFT code (2 atoms): 21 s on 16 vCPUs (Intel Xeon).", "G₀W₀ of a doped supercell in our DFT code, 2 runs (54 atoms): 61 to 67 s each on 16 vCPUs (Intel Xeon)."]}